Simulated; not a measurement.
{"formula": "Zr2TiNi3PdAs4", "space_group": "Pm", "property": "band gap", "method": {"name": "HSE06, without phonons or spin–orbit coupling", "program": "dft", "known_error": "In our tests HSE06 closed several narrow gaps, of up to 0.3 eV, and an optical one of 0.75 eV. A zero can also be false where the real crystal has a lower symmetry."}, "structure": {"cell": {"a": 6.405, "b": 3.796, "c": 7.298, "beta": 90.18}, "sites": [["Zr", "1a", 0, 0, 0], ["Zr", "1b", 0.0662, 0.5, 0.3854], ["Ti", "1a", 0.5127, 0, 0.879], ["Ni", "1a", 0.9056, 0, 0.634], ["Ni", "1b", 0.1541, 0.5, 0.7501], ["Ni", "1b", 0.6891, 0.5, 0.1284], ["Pd", "1a", 0.392, 0, 0.2661], ["As", "1a", 0.2934, 0, 0.5959], ["As", "1a", 0.7739, 0, 0.322], ["As", "1b", 0.304, 0.5, 0.0513], ["As", "1b", 0.7734, 0.5, 0.7946]], "relaxed_in": "r²SCAN", "starting_structure": "a calculated one from the Open Quantum Materials Database"}, "values": {"band_gap_eV": 0.0}, "ground_state": {"method": "r²SCAN", "program": "dft", "energy_above_hull_meV_per_atom": 28, "band_gap_eV": 0.0, "magnetic_order": "none"}, "notes_on_the_results": {"notes": ["The valence and conduction bands overlap, by at least 0.32 eV."]}, "run_times": {"this_property": ["HSE06 single point with band energies (11 atoms, 105 k-points, bands at 12 k-points): 7.0 min on 16 vCPUs (AMD EPYC)."]}}